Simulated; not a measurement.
{"formula": "Ca2MnI6", "space_group": "R-3", "property": "effective masses", "method": {"name": "r²SCAN+U+rVV10 without spin–orbit coupling or phonons, as the bare bands' conductivity masses, averaged over each edge's carriers at 300 K", "program": "The DFT code and BoltzTraP2 26.3.1"}, "notes": ["A carrier's mass is the harmonic mean over directions.", "The distance to the next band is the least at one k-point, among the states within 0.1 eV of the edge.", "Spin–orbit coupling on its heavy atoms can change the masses markedly.", "The moments are held in their order, which a real crystal may have lost at 300 K. Another order, even of nearly the same energy, can halve or double a heavy mass.", "Values are capped at 50 mₑ. A heavier mass is only rough, and the interpolation's noise can make it far too light.", "These masses can depend strongly on the U, and with the same U two codes differed by a quarter in one of our tests. Real carriers in such a crystal may hop as small polarons, which are left out.", "The remaining notes are on the crystal's structure and ground state.", "In our tests on five chlorides and bromides, the gap in r²SCAN with a U was up to 1.5 eV too narrow.", "With spin–orbit coupling a gap in r²SCAN+U+rVV10 is usually too narrow, so it needn't be nearer the real one than the gap without.", "r²SCAN+U+rVV10 can choose the wrong magnetic order, or give one to a crystal that really has none."], "caution": "Some of these results are doubtful; see the notes after them.", "values": {"electron_mass_mₑ": 1.6, "electron_masses_by_direction_mₑ": {"in the ab plane": 1.1, "along c": "over 50"}, "electron_density_of_states_mass_mₑ": 5.1, "effective_density_of_conduction_states_at_300_K_per_cm3": 2.9e+20, "distance_to_the_next_conduction_band_of_its_spin_eV": 0.0, "hole_mass_mₑ": 13, "hole_masses_by_direction_mₑ": {"in the ab plane": 13, "along c": 13}, "hole_density_of_states_mass_mₑ": 17, "effective_density_of_valence_states_at_300_K_per_cm3": 1.8e+21, "distance_to_the_next_valence_band_of_its_spin_eV": 0.0}, "structure": {"cell": {"a": 7.559, "c": 20.787}, "sites": [["Ca", "6c", 0, 0, 0.3322], ["Mn", "3a", 0, 0, 0], ["I", "18f", -0.0027, 0.314, 0.9166]], "relaxed_in": "r²SCAN+U+rVV10 (U = 1.7 eV on Mn)", "starting_structure": "a calculated one, made by putting other elements into a structure from the Materials Project or the Crystallography Open Database and relaxing it with the learned potential PET-OMat"}, "ground_state": {"method": "r²SCAN+U+rVV10", "program": "dft", "energy_above_hull_meV_per_atom": 10, "magnetic_order": "antiferromagnetic", "kind_of_order_is_decided_in_this_method": false}, "notes_on_the_results": {"notes": ["Electrons: 1.10 mₑ in the ab plane and 100 along c, with a harmonic mean of 1.64. Their density-of-states mass, with all bands and valleys, is 5.13 mₑ. At the edge's own wavevector, the next band of its spin lies 0.27 eV higher. Among the states within 0.1 eV of the edge, that vertical distance falls to zero.", "The magnetic cell is twice as large as the crystal's primitive cell. That folds the bands, so the next band can be the same one, brought from another wavevector.", "The remaining notes are on the crystal's structure and ground state.", "The magnetic order is undecided, since the lowest states are too close to rank with confidence. The spins lie 7.6 Å or more apart and hardly couple, so they would be paramagnetic at all but the lowest temperatures.", "The gap depends on the order: in r²SCAN+U+rVV10 and on the same k-points, another state, with a net moment of 5.0 μB per formula unit, has a gap that is 0.09 eV narrower.", "The ground state's band edges weren't searched for again with spin–orbit coupling, so its gap with that may be too wide."], "on_the_method": {"known_error": "We have no test on magnets or on bands as narrow as its holes', whose masses depend strongly on the functional and the U, and whose real carriers often hop as small polarons."}}, "run_times": {"this_property": ["r²SCAN+U+rVV10 single point with band energies, 7 runs (18 atoms, 64 k-points, spin-polarised): from 15 s (bands at 1 k-point) to 5.9 min (bands at 320 k-points) on 16 vCPUs (Intel Xeon), summing to 18 min.", "BoltzTraP2, band interpolation and Boltzmann transport (18 atoms, 22 bands, 407 irreducible k-points): 15 s on 4 vCPUs (AMD EPYC).", "Together these used 4.8 vCPU-hours."]}}